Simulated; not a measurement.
{"step": "Ni(acac)2* → Ni(CH3C(O)CC(CH3)O)(acac)* + H*", "abbreviations": {"acac": "acetylacetonate, C5H7O2"}, "face": "NiAl(110)", "about": "Part of a network of reactions for the thermal atomic layer deposition of NiAl on itself. The slab was cut from the crystal at rev-vdW-DF2's lattice (a = 2.881 Å), and is 6.2 Å thick, with its lowest 50% of atoms held and Al and Ni outermost. In rev-vdW-DF2 it had the lowest surface energy of 8 endings of 5 low-index faces that aren't polar, each in its smallest cell, at chemical potentials midway between those of the film's equilibria with its two neighbouring solids. In rev-vdW-DF2's tests of this slab with Cl, CO and an adatom, a finer k-mesh than the energies' moved an energy of adsorption by up to 0.02 eV (1.2%), a wider cell (where the site was the same) by 0.01 eV (1.1%), and more held layers by 0.04 eV (2.9%), where the percentages are of those energies' mean size.", "method": "Plane-wave PAW DFT in our DFT code. rev-vdW-DF2 made the structures and vibrations, from starts that learned potentials proposed, and r²SCAN+rVV10, optB88-vdW and RPBE are single points on those structures. optB88-vdW is close kin to rev-vdW-DF2, so their agreement shows little, and RPBE has no dispersion, so it binds large fragments too weakly. A star marks what is adsorbed. Each fragment is alone in its cell on a clean face, where a film that grows is crowded and rough. Energies are electronic, with no zero-point energy unless they say so. The slab is Al56Ni56, with its lowest 56 atoms held, in a cell of 1.64 nm² by 25 Å, with a dipole correction. Its k-mesh is 2×2 shifted for structures and 3×3 for energies, which are extrapolated from a Gaussian smearing of 0.2 eV. Each energy had a search for lower electronic states. rev-vdW-DF2's also tested for a magnet, and the other methods have spin only where it found one. Wavenumbers are with the slab held still, so by the reduced mass the stretch of a bond to one of its atoms is too low, by up to about half where that atom is much the lighter. Reactants and products are each at their lowest found, and apart, from runs that aren't among those timed here. For a metal complex that any cycle doses, a whole silane, H2, O2, O3 and N2O, that is only among the forms in which it lands from the gas. Free molecules and solids were relaxed in rev-vdW-DF2 too, in cells and meshes of their own, and each method has one cutoff for them and the slab. Atoms count as bonded within 1.22 times the sum of their covalent radii plus 0.1 Å, and hollows of different stacking aren't told apart.", "search": "The learned potential PET-MAD began 54 scans and 120 guesses with the bonds half made, and refined the lowest, which it also tried at 72 other places. Another learned potential climbed from 32 copies of the lowest tops. DFT tried 2 of the lowest paths, and a lower one may exist. Moves between sites and conformers are taken to be faster than the step. One calculator jumped between all these structures, which is the likely cause of any warning on its trajectory's energy. This is a second and harder search, whose top is given in place of the first one's.", "known_errors": ["Against 15 barriers of small molecules on Ru, Rh, Ir and NiAl, derived from measurements (three are those of functionals that match molecular beams, one of them RPBE), the mean absolute error was 0.41 eV (46% of the mean size) in rev-vdW-DF2, 0.50 (55%) in r²SCAN+rVV10, 0.35 (39%) in optB88-vdW and 0.16 (18%) in RPBE. On average rev-vdW-DF2 put the 7 from the gas 0.56 eV (77%) too low, the 5 splittings on the surface 0.29 eV (31%) too low and the 3 recombinations 0.28 eV (22%) too high. In rev-vdW-DF2, 29 differences between them of over 0.2 eV (0.87 on average) were 58% off, and 86% had the right sign. So rev-vdW-DF2 missed our pass mark (0.2 eV and 25%, with differences under 50% off and 85% right in sign). RPBE met it. Trends between faces are barely tested. No measured case had a halogen, a precursor or a large ligand, or was on Mo or a silicide.", "In all 26 whole reactions that were checked against tabulated enthalpies (of metal halides, carbonyls and RuO₄), all four methods put the way from the gaseous precursor to the film too far uphill, by a mean 1.6 to 1.9 eV a molecule (47% to 57% of the mean size). Their spread doesn't show this error, and how it's shared among the steps is unknown.", "A random 162 steps were searched again on PET-MAD alone, about three times as hard and from another seed. In rev-vdW-DF2 its top was over 0.1 eV lower (about 14% of a typical barrier) in 24, and that much higher in 11. Only 10 of the lower ones were converged saddles that lead to the products, and those were at most 0.5 eV lower.", "As a test of the program alone, VASP made r²SCAN+rVV10 single points on the same structures for 1099 steps of smaller fragments without spin. Its barriers differed from our DFT code's by a mean 0.004 eV (0.6% of their mean size), and by at most 0.03."], "outcome": "The top is a saddle that was converged on DFT's forces, with a negative curvature along its mode. DFT relaxations from its two sides gave the structures before and after it. Those could stop at 0.05 eV/Å, so either may be a shelf and no true minimum.", "top_above_the_reactants_eV": {"rev-vdW-DF2": 1.68, "r²SCAN+rVV10": 2.02, "optB88-vdW": 1.84, "RPBE": 2.39, "range": "0.71 eV, 36% of their mean size (0.34 eV without RPBE)"}, "top_above_the_free_molecule_eV": {"rev-vdW-DF2": -0.09, "r²SCAN+rVV10": -0.33, "optB88-vdW": -0.19, "RPBE": 2.46, "range": "2.79 eV, 364% of their mean size (0.24 eV without RPBE)", "signs": "differ, but only by RPBE's"}, "reaction_energy_eV": {"rev-vdW-DF2": -0.9, "r²SCAN+rVV10": -0.52, "optB88-vdW": -0.75, "RPBE": -0.24, "range": "0.66 eV, 110% of their mean size (0.38 eV without RPBE)", "signs": "agree"}, "rates": {"about": "By transition-state theory, at kT/h over the highest in free energy of the top and the two sides, with no tunnelling, diffusion or count of equivalent paths. Where two fragments meet, a constant is per site, and is to be multiplied by both coverages. The adsorbate's atoms vibrate harmonically on a rigid slab, with imaginary modes and those under 50 cm⁻¹ raised to that, which understates the entropy of what is loosely bound.", "°C": [200, 300, 400], "forward": {"rev-vdW-DF2_zero_point_change_to_the_top_eV": -0.15, "rev-vdW-DF2_prefactor_over_the_top_at_300_°C_per_s": "4.2e+11", "log10_rate_constant_per_s": {"rev-vdW-DF2": [-4.7, -1.8, 0.2], "r²SCAN+rVV10": [-8.2, -4.8, -2.3], "optB88-vdW": [-6.4, -3.2, -1.0], "RPBE": [-12.2, -8.1, -5.1], "range": [7.5, 6.3, 5.3], "range_without_RPBE": [3.5, 3.0, 2.5]}}, "backward": {"rev-vdW-DF2_zero_point_change_to_the_top_eV": -0.02, "rev-vdW-DF2_prefactor_over_the_top_at_300_°C_per_s": "7.0e+12", "log10_rate_constant_per_s": {"rev-vdW-DF2": [-14.5, -9.7, -6.4], "r²SCAN+rVV10": [-14.0, -9.3, -6.0], "optB88-vdW": [-14.6, -9.8, -6.4], "RPBE": [-15.0, -10.2, -6.7], "range": [1.0, 0.9, 0.7], "range_without_RPBE": [0.6, 0.5, 0.4]}}, "from_the_gas": {"about": "Of an ideal gas that is trapped at every collision, and then either leaves or takes this step, on 15 sites a nm².", "collisions_per_site_and_s_at_10_Pa": [5000.0, 4600.0, 4200.0], "log10_chance_per_collision": {"rev-vdW-DF2": [-3.9, -4.2, -4.4], "r²SCAN+rVV10": [-1.3, -2.1, -2.6], "optB88-vdW": [-2.8, -3.3, -3.7], "RPBE": [-31.0, -26.6, -23.5], "range": [29.7, 24.5, 20.9], "range_without_RPBE": [2.6, 2.1, 1.8]}}}, "in_rev-vdW-DF2": {"apart": {"Ni(acac)2*": "Ni to 2 Al and 2 Ni; O to 1 Al (×2)", "Ni(CH3C(O)CC(CH3)O)(acac)*": "Ni to 2 Al and 2 Ni; O to 1 Al (×3); C to 1 Ni", "H*": "H to 1 Al and 2 Ni"}, "along_the_path": {"before": {"eV_against_the_top_on_the_structures_mesh": -1.21, "parting_C22–H23_Å": 1.1, "bonded": "Ni to 1 Al; C to 1 Ni; O to 1 Al; C to 1 Al"}, "top": {"eV_against_the_top_on_the_structures_mesh": 0.0, "parting_C22–H23_Å": 1.88, "bonded": "C to 1 Ni; O to 1 Al; C to 1 Al and 1 Ni; H to 1 Ni"}, "after": {"eV_against_the_top_on_the_structures_mesh": -0.45, "parting_C22–H23_Å": 3.07, "bonded": "C to 1 Ni; O to 1 Al; C to 1 Al and 1 Ni; H to 1 Al and 2 Ni"}}, "at_the_top": {"bonds_to_the_slab_Å": {"C20–Ni(s)": [1.98], "O21–Al(s)": [1.87], "C22–Al(s)": [2.03], "C22–Ni(s)": [2.07], "H23–Ni(s)": [1.5]}, "own_bonds_Å": {"C2–C6": 1.5, "Ni1–O7": 1.85, "C6–O7": 1.28, "C6–C8": 1.41, "C8–C10": 1.4, "C10–C11": 1.5, "Ni1–O15": 1.85, "C10–O15": 1.29, "C16–C20": 1.52, "Ni1–O21": 1.89, "C20–O21": 1.46, "C20–C22": 1.53, "C22–C24": 1.44, "C24–C25": 1.5, "Ni1–O29": 1.88, "C24–O29": 1.27}, "bader_charge_e": -1.47, "bader_charges_e": {"Ni1": 1.0, "C2": 0.01, "C6": 0.74, "O7": -1.07, "C8": -0.08, "C10": 0.72, "C11": 0.01, "O15": -1.09, "C16": 0.03, "C20": 0.28, "O21": -1.2, "C22": -0.67, "C24": 0.77, "C25": -0.01, "O29": -1.08}, "work_function_eV": {"clean": 4.87, "with_it": 4.23}, "d_band_centre_of_the_bonded_atoms_when_clean_eV": -1.54, "largest_move_of_a_slab_atom_Å": 0.28, "wavenumbers_cm-1": "711i 45i 36 49 60 64 76 89 97 118 122 154 161 170 188 202 213 235 261 265 278 287 301 341 360 392 425 427 458 476 503 525 533 594 604 630 662 686 696 770 777 835 917 922 935 989 993 995 1001 1006 1009 1012 1040 1090 1170 1241 1270 1328 1337 1339 1341 1384 1402 1404 1410 1418 1418 1420 1427 1436 1439 1495 1516 1833 2894 2934 2935 2938 2974 2994 2996 2997 3010 3031 3034 3050 3103", "structure_Å": "Ni1 0.00 0.00 2.73; C2 -1.79 3.59 3.74; H3 -2.19 3.74 4.75; H4 -0.82 4.09 3.65; H5 -2.50 4.05 3.03; C6 -1.65 2.13 3.44; O7 -0.45 1.69 3.34; C8 -2.80 1.33 3.33; H9 -3.77 1.79 3.52; C10 -2.76 -0.06 3.15; C11 -3.98 -0.90 3.39; H12 -3.90 -1.35 4.40; H13 -4.90 -0.30 3.35; H14 -4.04 -1.72 2.66; O15 -1.70 -0.72 2.81; C16 2.26 -2.81 2.84; H17 1.62 -3.71 2.86; H18 2.10 -2.26 3.78; H19 3.31 -3.13 2.80; C20 1.90 -1.93 1.66; O21 0.50 -1.57 1.80; C22 2.81 -0.71 1.48; H23 4.55 -1.41 1.41; C24 2.82 0.20 2.60; C25 4.06 0.88 3.13; H26 3.88 1.96 3.24; H27 4.94 0.69 2.51; H28 4.24 0.47 4.14; O29 1.75 0.47 3.23; Ni(s) 2.11 -2.66 -0.17; Al(s) -0.32 -1.65 0.13; Al(s) 1.99 0.25 -0.10; Ni(s) 4.29 -0.87 0.05"}}, "notes": ["Whatever has over nine atoms other than H is in a wider cell than the rest. Each energy is taken against its own cell's clean slab."], "run_times": ["a search for a fragment's poses with the learned potential PET-MAD (141 atoms): 11,020 s on 16 vCPUs (AMD EPYC 9755).", "a search for a step's saddles with the learned potential PET-MAD (141 atoms): 5,903 s on 16 vCPUs (Intel Xeon Platinum 8488C).", "rev-vdW-DF2 search for a saddle and its ends in our DFT code, with the learned potential PET-MAD choosing the steps, 2 runs (141 atoms): 799 to 5,855 s each on 16 vCPUs (AMD EPYC 9755, Intel Xeon Platinum 8375C).", "rev-vdW-DF2 relaxation of a slab in our DFT code (112 atoms): 39 s on 16 vCPUs (AMD EPYC).", "rev-vdW-DF2 single point on a slab in our DFT code, with a search for lower electronic states, 3 runs (112 to 141 atoms): 30 to 696 s each on 16 vCPUs (AMD EPYC, AMD EPYC 9755).", "r²SCAN+rVV10 single point on a slab in our DFT code, with a search for lower electronic states, 2 runs (112 to 141 atoms): 181 to 544 s each on 16 vCPUs (AMD EPYC, AMD EPYC 9755).", "optB88-vdW single point on a slab in our DFT code, with a search for lower electronic states, 2 runs (112 to 141 atoms): 49 to 214 s each on 16 vCPUs (AMD EPYC, AMD EPYC 9755).", "RPBE single point on a slab in our DFT code, with a search for lower electronic states, 2 runs (112 to 141 atoms): 39 to 120 s each on 16 vCPUs (AMD EPYC, AMD EPYC 9755).", "searches for saddles and their ends with a learned potential, and not DFT (141 atoms): 30 s on one shared H100.", "rev-vdW-DF2 force constants of an adsorbate by finite differences in our DFT code, 5 runs (141 atoms): 1,612 to 2,314 s each on 16 vCPUs (AMD EPYC 9755, Intel Xeon 6975P-C, Intel Xeon Platinum 8488C)."]}